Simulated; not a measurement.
{"formula": "EuPt2InSi", "space_group": "P4/nmm", "property": "magnetic ground state among collinear orders", "method": {"name": "r²SCAN", "program": "dft", "known_error": "On compounds whose moments are Eu's in our tests, it told rightly whether a magnet has a net moment or is an antiferromagnet in 40 of 65, gave a net moment to 25 of the 51 antiferromagnets, and gave moments to all 6 that have no magnetic order. Its competing phases and elements may have used any of our builds. Put on one zero, their energies agreed within 0.13 meV per atom in nine of ten, but about one magnetic run in fifty ended in another state."}, "notes": ["The moments are spins alone, and a site's is that within a sphere whose radius is about 0.4 of its atom's shortest bond.", "The values with spin–orbit coupling rest on a further run, with no atom moved and the spins started along c. All the others leave it out.", "r²SCAN puts Eu's filled 4f levels too high, which narrows the gap of a compound of divalent Eu or closes it, and its volume can be 5% too small.", "r²SCAN can choose the wrong magnetic order in a metal."], "caution": "Some of these results are doubtful; see the notes after them.", "structure": {"origin_choice": 2, "cell": {"a": 4.316, "c": 10.693}, "sites": [["Eu", "2c", 0.25, 0.25, 0.2353], ["Pt", "2a", 0.75, 0.25, 0], ["Pt", "2c", 0.25, 0.25, 0.6665], ["In", "2b", 0.75, 0.25, 0.5], ["Si", "2c", 0.25, 0.25, 0.8866]], "relaxed_in": "r²SCAN", "starting_structure": "a calculated one from the Open Quantum Materials Database"}, "values": {"magnetic_order": "antiferromagnetic", "kind_of_order_is_decided_in_this_method": true, "net_moment_μB_per_formula_unit": 0.0, "site_moments_μB": {"Eu": [6.75, -6.75]}, "with_spin_orbit": {"sizes_of_spin_moments_μB": {"Eu": 6.7}}, "without_it_on_the_same_k_points": {"sizes_of_spin_moments_μB": {"Eu": 6.75}}, "list_of_orders": [{"order": "the ground state's order (spins opposed in all of the Eu–Eu pairs at 4.31 Å, half at 5.89 Å and half at 6.45 Å)", "energy_meV_per_magnetic_atom": -8.3}, {"order": "parallel spins", "energy_meV_per_magnetic_atom": 0}, {"order": "spins opposed in half of the Eu–Eu pairs at 4.31 Å, half at 5.89 Å and half at 6.45 Å", "energy_meV_per_magnetic_atom": 0.3}, {"order": "spins opposed in none of the Eu–Eu pairs at 4.31 Å, all at 5.89 Å and none at 6.45 Å", "energy_meV_per_magnetic_atom": 2.1}]}, "ground_state": {"method": "r²SCAN", "program": "dft", "energy_above_hull_meV_per_atom": 0}, "notes_on_the_results": {"notes": ["By their coarse meshes of k-points, the list's energies can be several meV off.", "Spins are opposed in all of the Eu–Eu pairs at 4.32 Å and in half at 5.89 Å. The spins form alternating (110) layers, 3.1 Å apart.", "This is the lowest state found from six collinear starts. The list's distances and energies, per Eu, are from rougher runs with fewer k-points, on the structure relaxed from parallel spins. With the two compared states relaxed and with the full k-points, this state lies 6.4 meV per Eu below parallel spins. The list leaves out further states, from +2.8 up.", "Spin–orbit coupling takes the ground state's density of states at the Fermi level from 0.73 to 0.88 per eV per atom."]}}